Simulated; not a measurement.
{"material": "P6/mmm SrPd₅(10-10) on R32 Ni₃Se₂(10-11)", "family": "joints between two conductors", "design": {"substrate": "Ni3Se2", "film": "SrPd5", "fit": 1}, "method": "One abrupt interface between two stoichiometric slabs in vacuum, at 0 K, with the film strained to the substrate. Indices are on the axes of each space group's standard setting. Each crystal was relaxed beforehand in r²SCAN+rVV10 in VASP. The learned potential PET-MAD ranked its faces and endings, and with D3 chose the arrangement, and but for magnetic metals and some other magnets set the film's thinning and inner displacements and each slab's far face, which DFT holds as they are. r²SCAN+rVV10 in our DFT code (PAW, 480 eV, dipole correction) relaxed up to 6 Å on each side of the interface, and the same atoms of each slab alone, for up to three pairs of endings. The values are those of the pair with the highest work of separation less the cost of its two cuts, which is the potential's less what the bare slabs gain in DFT.", "check_against_measurements": {"summary": "The works were compared with published values for 30 pairs. The 6 pairs of solid elements, whose values rest on estimated surface energies, were 0.27 J/m² off (root mean square), but the 24 of a metal on a carbide, nitride or boride, mostly measured as liquid drops and then raised by 28% (the median by which the solid metals' calculated surface energies exceed their liquids' measured surface tensions), were 1.3 J/m² too high on average, and their differences hardly beat predicting none (1.15 against 1.26 J/m²). The work functions of 41 faces, nearly all of elements, were 0.31 eV off, and 0.11 eV too low on average. Works between other compounds, and the distance, are unchecked. About a fifth of the library was added after this comparison: most of its magnets, ordered alloys and semimetals, every crystal of over 24 atoms, and those with Pr, Nd or a noble gas.", "properties": {"work of separation": {"bar": "missed, with an error in a change of 1.18 J/m², against a bar of 0.45 and 1.44 for predicting no change", "least_change_taken_as_resolved": "1.45 J/m²"}, "contact potential": {"bar": "missed, with an error in a change of 0.41 eV, against a bar of 0.30 and 0.82 for predicting no change", "least_change_taken_as_resolved": "0.45 eV"}}}, "warnings": ["Nothing tests how far the two crystals would react in time, or whether this interface could be grown. Other faces, endings or oxygen contents can give very different values."], "substrate": {"formula": "Ni3Se2", "space_group": "R32", "lattice_lengths_A": [5.96, 5.96, 7.173], "face": "(10-11)", "cells_in_the_ending": 1, "outer_planes_before_relaxing": "NiSe, Ni at 1.1 Å, NiSe at 2.1 Å", "on_the_relaxed_bare_face": "each element's outermost atom lies at a depth of 0.0 Å for Se and 0.3 Å for Ni", "bare_work_function_eV": 4.63}, "film": {"formula": "SrPd5", "space_group": "P6/mmm", "lattice_lengths_A": [5.387, 5.387, 4.39], "face": "(10-10)", "cells_in_the_ending": 1, "outer_planes_before_relaxing": "Pd, Pd₂ at 0.8 Å, Pd at 1.6 Å", "on_the_relaxed_bare_face": "each element's outermost atom lies at a depth of 0.0 Å for Pd and 3.0 Å for Sr", "note": "The lattice lengths are the unstrained crystal's, and the bare levels the strained film's.", "bare_work_function_eV": 5.29}, "fit": "3 cells of SrPd₅(10-10) on 4 of Ni₃Se₂(10-11), with [0001] along [1-10-1], in 70.2 Å² and 114 atoms; the film is strained by +3.7% and −4.6% in the plane and +1.3% along its normal", "values": {"work_of_separation_J_per_m2": 1.95, "shortest_distance_across_A": 2.33, "contact_potential_eV": 0.66}, "standard_errors": {}, "definitions": {"work_of_separation_J_per_m2": "The energy to part the interface into two relaxed slabs, with the film still strained.", "shortest_distance_across_A": "The shortest distance between an atom of the substrate and one of the film.", "contact_potential_eV": "The film's work function less the substrate's, on the bare faces that join."}, "search": ["the learned potential PET-MAD, with D3's dispersion, relaxed 32 placings of 2 pairs of endings, and has a work of separation of 2.27 J/m² for this one", "Ni₃Se₂ ends, before relaxing and in one cell of its face, in NiSe, Ni at 1.1 Å, NiSe at 2.1 Å", "SrPd₅ ends, before relaxing and in one cell of its face, in Pd, Pd₂ at 0.8 Å, Pd at 1.6 Å"], "other_endings": ["in the same DFT with SrPd₅ ending in SrPd, Pd at 1.6 Å, Pd₂ at 2.3 Å, which ranks 0.19 J/m² behind: contact potential −1.45 eV and work of separation 1.77 J/m², with a bare work function of 3.18 eV for SrPd₅ and Pd–Se nearest across (its joined cell's furthest atom, of Ni, moved 1.57 Å; less sure, for a rearranged joined cell)"], "bonding": "shortest distance across 2.33 Å (Pd–Se, the film's atom first); contacts within 1.17 times their covalent radii and 0.7 Å of both atoms' shortest: Pd–Se 10.0 per nm² at 2.33–2.57 Å, Pd–Ni 19.9 per nm² at 2.51–3.00 Å", "structure": {"cell_A": [[4.19, 0.0, 0.0], [-0.193, 16.759, 0.0], [0.0, 0.0, 38.4]], "symbols": "Se Ni Ni Ni Se Se Ni Ni Ni Se Se Ni Ni Ni Se Se Ni Ni Ni Se Se Ni Ni Ni Se Se Ni Ni Ni Se Se Ni Ni Ni Se Se Ni Ni Ni Se Se Ni Ni Ni Se Se Ni Ni Ni Se Se Ni Ni Ni Se Se Ni Ni Ni Se Sr Pd Pd Pd Pd Pd Sr Pd Pd Pd Pd Pd Sr Pd Pd Pd Pd Pd Sr Pd Pd Pd Pd Pd Sr Pd Pd Pd Pd Pd Sr Pd Pd Pd Pd Pd Sr Pd Pd Pd Pd Pd Sr Pd Pd Pd Pd Pd Sr Pd Pd Pd Pd Pd", "substrate_atoms": 60, "positions_from_the_learned_potential_A": [[0.95, 0.86, 6.85], [0.01, 2.94, 7.16], [3.05, 0.89, 7.99], [0.93, 4.16, 9.09], [2.98, 3.0, 9.11], [1.02, 1.04, 11.14], [4.1, 3.1, 11.17], [3.09, 0.99, 12.21], [0.95, 4.15, 13.21], [3.01, 3.07, 13.25], [1.14, 1.1, 15.21], [4.13, 3.12, 15.25], [3.24, 1.07, 16.25], [1.24, 0.14, 17.37], [2.99, 3.01, 17.43], [0.9, 5.05, 6.85], [-0.04, 7.13, 7.16], [3.0, 5.08, 7.99], [0.88, 8.35, 9.09], [2.93, 7.19, 9.11], [0.97, 5.23, 11.14], [4.05, 7.29, 11.17], [3.04, 5.18, 12.21], [0.87, 8.34, 13.26], [2.94, 7.26, 13.27], [0.94, 5.23, 15.28], [3.97, 7.27, 15.35], [3.0, 5.12, 16.38], [0.88, 4.04, 17.32], [2.83, 7.16, 17.44], [0.86, 9.24, 6.85], [-0.09, 11.32, 7.16], [2.96, 9.27, 7.99], [0.83, 12.54, 9.09], [2.89, 11.38, 9.11], [0.92, 9.42, 11.14], [4.0, 11.48, 11.17], [3.0, 9.37, 12.21], [0.86, 12.53, 13.3], [2.95, 11.45, 13.33], [0.86, 9.38, 15.38], [4.04, 11.51, 15.45], [2.93, 9.34, 16.47], [0.74, 8.15, 17.46], [2.97, 11.47, 17.52], [0.81, 13.43, 6.85], [-0.14, 15.51, 7.16], [2.91, 13.46, 7.99], [0.78, 16.73, 9.09], [2.84, 15.57, 9.11], [0.87, 13.61, 11.14], [3.95, 15.67, 11.17], [2.95, 13.56, 12.21], [0.83, 16.69, 13.21], [2.91, 15.61, 13.3], [0.95, 13.59, 15.45], [-0.1, 15.68, 15.32], [3.04, 13.66, 16.59], [0.92, 12.57, 17.66], [3.18, 15.89, 17.43], [2.02, 3.96, 31.33], [4.15, 1.17, 31.55], [1.99, 6.76, 29.98], [4.1, 5.36, 29.17], [4.13, 2.57, 29.17], [2.02, 3.96, 28.34], [2.05, 1.17, 26.8], [4.11, 3.96, 26.8], [2.02, 3.96, 25.24], [4.13, 2.57, 24.46], [4.1, 5.36, 24.46], [2.06, 1.16, 23.63], [2.0, 3.94, 22.24], [4.16, 1.22, 22.03], [2.01, 6.81, 20.47], [-0.01, 5.86, 19.05], [0.03, 2.58, 19.53], [2.12, 4.29, 19.45], [1.89, 15.14, 31.33], [4.02, 12.34, 31.55], [2.05, 1.17, 29.98], [3.97, 16.53, 29.17], [4.0, 13.74, 29.17], [1.89, 15.14, 28.34], [1.92, 12.35, 26.8], [3.98, 15.13, 26.8], [1.89, 15.14, 25.24], [4.0, 13.74, 24.46], [3.97, 16.53, 24.46], [1.91, 12.37, 23.7], [1.84, 15.2, 22.1], [3.99, 12.3, 22.17], [2.08, 1.23, 20.4], [3.97, 16.52, 19.72], [3.91, 13.81, 19.99], [1.76, 14.77, 18.9], [1.95, 9.55, 31.33], [4.08, 6.75, 31.55], [1.92, 12.34, 29.98], [4.03, 10.95, 29.17], [4.06, 8.15, 29.17], [1.95, 9.55, 28.34], [1.99, 6.76, 26.8], [4.05, 9.55, 26.8], [1.95, 9.55, 25.24], [4.06, 8.15, 24.46], [4.03, 10.95, 24.46], [1.99, 6.77, 23.64], [1.95, 9.57, 22.15], [4.1, 6.71, 22.06], [1.87, 12.38, 20.59], [4.02, 11.11, 19.73], [4.07, 8.42, 19.97], [1.93, 9.71, 18.98]], "relaxed_positions_A": [[0.95, 0.86, 6.85], [0.01, 2.94, 7.16], [3.05, 0.89, 7.99], [0.93, 4.16, 9.09], [2.98, 3.0, 9.11], [1.02, 1.04, 11.14], [4.1, 3.1, 11.17], [3.09, 0.99, 12.21], [0.95, 4.16, 13.21], [3.02, 3.07, 13.25], [1.14, 1.1, 15.23], [4.14, 3.13, 15.27], [3.24, 1.09, 16.29], [1.23, 0.11, 17.38], [3.01, 3.05, 17.45], [0.9, 5.05, 6.85], [-0.04, 7.13, 7.16], [3.0, 5.08, 7.99], [0.88, 8.35, 9.09], [2.93, 7.19, 9.11], [0.97, 5.23, 11.14], [4.05, 7.29, 11.17], [3.04, 5.18, 12.21], [0.87, 8.35, 13.26], [2.95, 7.26, 13.27], [0.95, 5.24, 15.28], [3.99, 7.29, 15.35], [3.01, 5.14, 16.4], [0.9, 4.07, 17.33], [2.84, 7.21, 17.44], [0.86, 9.24, 6.85], [-0.09, 11.32, 7.16], [2.96, 9.27, 7.99], [0.83, 12.54, 9.09], [2.89, 11.38, 9.11], [0.92, 9.42, 11.14], [4.0, 11.48, 11.17], [3.0, 9.37, 12.21], [0.85, 12.54, 13.28], [2.95, 11.46, 13.31], [0.86, 9.41, 15.37], [4.02, 11.53, 15.43], [2.94, 9.37, 16.46], [0.74, 8.17, 17.44], [2.94, 11.5, 17.5], [0.81, 13.43, 6.85], [-0.14, 15.51, 7.16], [2.91, 13.46, 7.99], [0.78, 16.73, 9.09], [2.84, 15.57, 9.11], [0.87, 13.61, 11.14], [3.95, 15.67, 11.17], [2.95, 13.56, 12.21], [0.83, 16.71, 13.21], [2.91, 15.63, 13.29], [0.94, 13.61, 15.42], [-0.1, 15.7, 15.31], [3.03, 13.67, 16.57], [0.88, 12.59, 17.6], [3.19, 15.89, 17.44], [2.04, 3.96, 31.37], [4.17, 1.16, 31.59], [2.01, 6.75, 30.02], [4.12, 5.35, 29.21], [4.15, 2.56, 29.21], [2.04, 3.96, 28.38], [2.07, 1.17, 26.84], [4.14, 3.96, 26.84], [2.04, 3.96, 25.28], [4.15, 2.56, 24.5], [4.12, 5.35, 24.5], [2.08, 1.15, 23.67], [2.02, 3.94, 22.27], [4.19, 1.23, 22.07], [2.02, 6.85, 20.53], [0.02, 5.92, 19.03], [0.04, 2.61, 19.56], [2.14, 4.35, 19.49], [1.91, 15.13, 31.37], [4.04, 12.33, 31.59], [2.07, 1.16, 30.02], [3.99, 16.53, 29.21], [4.02, 13.73, 29.21], [1.91, 15.13, 28.38], [1.94, 12.34, 26.84], [4.01, 15.13, 26.84], [1.91, 15.13, 25.28], [4.02, 13.73, 24.5], [3.99, 16.53, 24.5], [1.94, 12.37, 23.73], [1.87, 15.21, 22.14], [4.02, 12.25, 22.19], [2.1, 1.24, 20.45], [4.0, 16.55, 19.74], [3.94, 13.85, 20.08], [1.78, 14.75, 18.9], [1.98, 9.54, 31.37], [4.1, 6.75, 31.59], [1.95, 12.34, 30.02], [4.06, 10.94, 29.21], [4.09, 8.15, 29.21], [1.98, 9.54, 28.38], [2.01, 6.75, 26.84], [4.07, 9.54, 26.84], [1.98, 9.54, 25.28], [4.09, 8.15, 24.5], [4.05, 10.94, 24.5], [2.01, 6.76, 23.68], [1.98, 9.57, 22.2], [4.11, 6.68, 22.09], [1.91, 12.38, 20.63], [4.05, 11.17, 19.68], [4.11, 8.45, 20.04], [1.97, 9.7, 19.02]], "largest_force_eV_per_A": 0.034}, "run_times": ["structure search with the learned potential PET-MAD and D3 (114 atoms): 155 s on 16 vCPUs (Intel Xeon).", "r²SCAN+rVV10 relaxation of a slab in our DFT code, 5 runs (54 to 114 atoms): 73 to 694 s each on 16 vCPUs (AMD EPYC, Intel Xeon).", "r²SCAN+rVV10 single point of a slab in our DFT code, 5 runs (54 to 114 atoms): 68 to 458 s each on 16 vCPUs (AMD EPYC)."]}